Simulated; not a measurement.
{"series": "Os in conducting nitrides, on a non-metal's site", "what_changes": "the host", "about": "These values are gathered from the members' own records, and the series may have further members that aren't given here. A pair of members is compared in the methods that have both. The methods disagree on it if two put it in opposite orders, each by more than any stated margin, and it's otherwise too close to tell if one is within that margin. Signs are counted likewise. A percentage is null where the mean size is within the margin. Agreement between methods doesn't show that they're right.", "quantities": [{"quantity": "the solution energy from the guest's element, with the replaced atom going to its own pure element, in eV", "methods_and_checks": ["Calculated in the DFT code at 0 K, at r²SCAN's structures, which began from a learned potential's search. The other methods are single points. These solution energies haven't been checked against measurements."], "members": [{"member": "TiN (N site)", "r²SCAN": 9.65, "PBEsol": 9.74, "RPBE": 8.58, "optB86b-vdW": 9.48}, {"member": "Ti₂AlN (N site)", "r²SCAN": 8.85, "PBEsol": 8.93, "RPBE": 7.72, "optB86b-vdW": 8.71}, {"member": "ordered TiAlN₂ (N site)", "r²SCAN": 10.36, "PBEsol": 10.24, "RPBE": 8.98, "optB86b-vdW": 10.08}, {"member": "ordered Ti₂CN (C site)", "r²SCAN": 8.0, "PBEsol": 7.88, "RPBE": 7.53, "optB86b-vdW": 7.7}, {"member": "ordered Ti₂CN (N site)", "r²SCAN": 9.61, "PBEsol": 9.61, "RPBE": 8.47, "optB86b-vdW": 9.47}, {"member": "V₂N (N site)", "r²SCAN": 7.15, "PBEsol": 7.53, "RPBE": 6.3, "optB86b-vdW": 7.18}, {"member": "hexagonal VN (N site)", "r²SCAN": 11.15, "PBEsol": 11.36, "RPBE": 9.89, "optB86b-vdW": 10.97}, {"member": "ZrN (N site)", "r²SCAN": 8.0, "PBEsol": 8.39, "RPBE": 7.23, "optB86b-vdW": 8.14}, {"member": "Nb₂N (N site)", "r²SCAN": 7.53, "PBEsol": 7.87, "RPBE": 6.69, "optB86b-vdW": 7.61}, {"member": "Nb₄N₃ (N site)", "r²SCAN": 8.29, "PBEsol": 8.47, "RPBE": 7.33, "optB86b-vdW": 8.25}, {"member": "hexagonal NbN (N site)", "note": "Its own record lists a doubt.", "r²SCAN": 11.1, "PBEsol": 11.13, "RPBE": 9.87, "optB86b-vdW": 10.9}, {"member": "orthorhombic MoN (N site)", "note": "Its own record lists a doubt.", "r²SCAN": 8.14, "PBEsol": 8.28, "RPBE": 7.05, "optB86b-vdW": 8.0}, {"member": "tetragonal Mo₂N (N site)", "note": "Its own record lists a doubt.", "r²SCAN": 6.89, "PBEsol": 7.43, "RPBE": 6.03, "optB86b-vdW": 7.06}, {"member": "HfN (N site)", "r²SCAN": 8.38, "PBEsol": 8.77, "RPBE": 7.47, "optB86b-vdW": 8.46}, {"member": "Ta₂N (N site)", "r²SCAN": 8.12, "PBEsol": 8.36, "RPBE": 7.15, "optB86b-vdW": 8.08}, {"member": "Ta₄N₅ (N site)", "r²SCAN": 5.25, "PBEsol": 5.37, "RPBE": 4.6, "optB86b-vdW": 5.24}, {"member": "Ta₅N₆ (N site)", "note": "Its own record lists a doubt.", "r²SCAN": 5.43, "PBEsol": 5.74, "RPBE": 4.9, "optB86b-vdW": 5.54}, {"member": "ordered Ta₄N₃ (N site)", "note": "Its own record lists a doubt.", "r²SCAN": 8.64, "PBEsol": 9.09, "RPBE": 7.71, "optB86b-vdW": 8.68}, {"member": "ε-TaN (N site)", "note": "Its own record lists a doubt.", "r²SCAN": 8.87, "PBEsol": 8.97, "RPBE": 7.8, "optB86b-vdW": 8.74}, {"member": "θ-TaN (N site)", "note": "Its own record lists a doubt.", "r²SCAN": 12.22, "PBEsol": 12.23, "RPBE": 10.87, "optB86b-vdW": 11.95}, {"member": "NbO-type WN (N site)", "r²SCAN": 3.38, "PBEsol": 3.41, "RPBE": 2.97, "optB86b-vdW": 3.48}, {"member": "tetragonal W₂N (N site)", "note": "Its own record lists a doubt.", "r²SCAN": 7.17, "PBEsol": 7.39, "RPBE": 5.93, "optB86b-vdW": 7.08}], "agreement": {"margin": 0.05, "all methods": {"on_each_member's_sign": {"agree": 22, "disagree": 0}, "on_each_pair's_order": {"agree": 215, "disagree": 10, "too_close_to_tell": 6}}, "PBEsol against r²SCAN": {"on_each_member's_sign": {"agree": 22, "disagree": 0}, "on_each_pair's_order": {"agree": 219, "disagree": 3, "too_close_to_tell": 9}, "mean_difference": 0.182, "mean_absolute_difference_as_percent_of_the_mean_size": 2.5, "mean_absolute_difference_in_changes_between_members_as_percent_of_their_mean_size": 9.3}, "RPBE against r²SCAN": {"on_each_member's_sign": {"agree": 22, "disagree": 0}, "on_each_pair's_order": {"agree": 217, "disagree": 7, "too_close_to_tell": 7}, "mean_difference": -0.96, "mean_absolute_difference_as_percent_of_the_mean_size": 11.6, "mean_absolute_difference_in_changes_between_members_as_percent_of_their_mean_size": 13.8}, "optB86b-vdW against r²SCAN": {"on_each_member's_sign": {"agree": 22, "disagree": 0}, "on_each_pair's_order": {"agree": 221, "disagree": 2, "too_close_to_tell": 8}, "mean_difference": -0.0627, "mean_absolute_difference_as_percent_of_the_mean_size": 1.6, "mean_absolute_difference_in_changes_between_members_as_percent_of_their_mean_size": 7.3}}}, {"quantity": "the migration barrier of the guest and a vacancy as a pair, along the easiest direction, in eV", "methods_and_checks": ["Calculated in the DFT code at 0 K, at r²SCAN's structures, which began from a learned potential's search. The other methods are single points. In compounds, activation energies were on average 51% off the measured ones, and 9 of 10 were too high. That misses our mark for the values."], "members": [{"member": "TiN (N site)", "r²SCAN": 2.62, "PBEsol": 2.46, "RPBE": 2.21, "optB86b-vdW": 2.54}, {"member": "ordered TiAlN₂ (N site)", "r²SCAN": 3.73, "PBEsol": 3.41, "RPBE": 3.24, "optB86b-vdW": 3.48}, {"member": "hexagonal VN (N site)", "note": "Its own record lists a doubt.", "r²SCAN": 3.93, "PBEsol": 3.84, "RPBE": 3.54, "optB86b-vdW": 3.8}, {"member": "ZrN (N site)", "r²SCAN": 3.25, "PBEsol": 3.16, "RPBE": 2.92, "optB86b-vdW": 3.21}, {"member": "hexagonal NbN (N site)", "note": "Its own record lists a doubt.", "r²SCAN": 3.48, "PBEsol": 3.18, "RPBE": 3.04, "optB86b-vdW": 3.2}, {"member": "HfN (N site)", "r²SCAN": 3.21, "PBEsol": 3.22, "RPBE": 2.9, "optB86b-vdW": 3.22}, {"member": "θ-TaN (N site)", "note": "Its own record lists a doubt.", "r²SCAN": 4.17, "PBEsol": 3.72, "RPBE": 3.64, "optB86b-vdW": 3.77}], "agreement": {"margin": 0.05, "all methods": {"on_each_member's_sign": {"agree": 7, "disagree": 0}, "on_each_pair's_order": {"agree": 17, "disagree": 1, "too_close_to_tell": 3}}, "PBEsol against r²SCAN": {"on_each_member's_sign": {"agree": 7, "disagree": 0}, "on_each_pair's_order": {"agree": 17, "disagree": 1, "too_close_to_tell": 3}, "mean_difference": -0.2, "mean_absolute_difference_as_percent_of_the_mean_size": 5.8, "mean_absolute_difference_in_changes_between_members_as_percent_of_their_mean_size": 31.2}, "RPBE against r²SCAN": {"on_each_member's_sign": {"agree": 7, "disagree": 0}, "on_each_pair's_order": {"agree": 20, "disagree": 0, "too_close_to_tell": 1}, "mean_difference": -0.414, "mean_absolute_difference_as_percent_of_the_mean_size": 11.9, "mean_absolute_difference_in_changes_between_members_as_percent_of_their_mean_size": 15.7}, "optB86b-vdW against r²SCAN": {"on_each_member's_sign": {"agree": 7, "disagree": 0}, "on_each_pair's_order": {"agree": 17, "disagree": 0, "too_close_to_tell": 4}, "mean_difference": -0.167, "mean_absolute_difference_as_percent_of_the_mean_size": 4.9, "mean_absolute_difference_in_changes_between_members_as_percent_of_their_mean_size": 28.6}}}, {"quantity": "the activation energy at a fixed concentration of vacancies, in eV", "methods_and_checks": ["Calculated in the DFT code at 0 K, at r²SCAN's structures, which began from a learned potential's search. The other methods are single points. In compounds, activation energies were on average 51% off the measured ones, and 9 of 10 were too high. That misses our mark for the values."], "members": [{"member": "TiN (N site)", "r²SCAN": 2.44, "PBEsol": 2.34, "RPBE": 2.02, "optB86b-vdW": 2.41}, {"member": "ordered TiAlN₂ (N site)", "r²SCAN": 2.31, "PBEsol": 2.21, "RPBE": 2.02, "optB86b-vdW": 2.22}, {"member": "hexagonal VN (N site)", "note": "Its own record lists a doubt.", "r²SCAN": 1.97, "PBEsol": 1.84, "RPBE": 1.82, "optB86b-vdW": 1.87}, {"member": "ZrN (N site)", "r²SCAN": 3.19, "PBEsol": 3.13, "RPBE": 2.89, "optB86b-vdW": 3.19}, {"member": "hexagonal NbN (N site)", "note": "Its own record lists a doubt.", "r²SCAN": 1.45, "PBEsol": 1.24, "RPBE": 1.23, "optB86b-vdW": 1.3}, {"member": "HfN (N site)", "r²SCAN": 3.12, "PBEsol": 3.16, "RPBE": 2.83, "optB86b-vdW": 3.17}, {"member": "θ-TaN (N site)", "note": "Its own record lists a doubt.", "r²SCAN": 1.57, "PBEsol": 1.31, "RPBE": 1.3, "optB86b-vdW": 1.39}], "agreement": {"margin": 0.05, "all methods": {"on_each_member's_sign": {"agree": 7, "disagree": 0}, "on_each_pair's_order": {"agree": 19, "disagree": 0, "too_close_to_tell": 2}}, "PBEsol against r²SCAN": {"on_each_member's_sign": {"agree": 7, "disagree": 0}, "on_each_pair's_order": {"agree": 20, "disagree": 0, "too_close_to_tell": 1}, "mean_difference": -0.117, "mean_absolute_difference_as_percent_of_the_mean_size": 5.6, "mean_absolute_difference_in_changes_between_members_as_percent_of_their_mean_size": 14.0}, "RPBE against r²SCAN": {"on_each_member's_sign": {"agree": 7, "disagree": 0}, "on_each_pair's_order": {"agree": 20, "disagree": 0, "too_close_to_tell": 1}, "mean_difference": -0.277, "mean_absolute_difference_as_percent_of_the_mean_size": 12.1, "mean_absolute_difference_in_changes_between_members_as_percent_of_their_mean_size": 11.3}, "optB86b-vdW against r²SCAN": {"on_each_member's_sign": {"agree": 7, "disagree": 0}, "on_each_pair's_order": {"agree": 20, "disagree": 0, "too_close_to_tell": 1}, "mean_difference": -0.0714, "mean_absolute_difference_as_percent_of_the_mean_size": 3.7, "mean_absolute_difference_in_changes_between_members_as_percent_of_their_mean_size": 12.1}}}, {"quantity": "the binding energy of the lowest pair of the guest and a vacancy, positive where they attract, in eV", "methods_and_checks": ["Calculated in the DFT code at 0 K, at r²SCAN's structures, which began from a learned potential's search. The other methods are single points. In compounds, activation energies were on average 51% off the measured ones, and 9 of 10 were too high. That misses our mark for the values."], "members": [{"member": "TiN (N site)", "r²SCAN": 0.18, "PBEsol": 0.13, "RPBE": 0.18, "optB86b-vdW": 0.13}, {"member": "ordered TiAlN₂ (N site)", "r²SCAN": 1.41, "PBEsol": 1.2, "RPBE": 1.22, "optB86b-vdW": 1.26}, {"member": "hexagonal VN (N site)", "note": "Its own record lists a doubt.", "r²SCAN": 1.96, "PBEsol": 1.99, "RPBE": 1.72, "optB86b-vdW": 1.93}, {"member": "ZrN (N site)", "r²SCAN": 0.06, "PBEsol": 0.03, "RPBE": 0.04, "optB86b-vdW": 0.03}, {"member": "hexagonal NbN (N site)", "note": "Its own record lists a doubt.", "r²SCAN": 2.03, "PBEsol": 1.94, "RPBE": 1.81, "optB86b-vdW": 1.9}, {"member": "HfN (N site)", "r²SCAN": 0.08, "PBEsol": 0.06, "RPBE": 0.07, "optB86b-vdW": 0.05}, {"member": "θ-TaN (N site)", "note": "Its own record lists a doubt.", "r²SCAN": 2.6, "PBEsol": 2.41, "RPBE": 2.34, "optB86b-vdW": 2.38}], "agreement": {"margin": 0.05, "all methods": {"on_each_member's_sign": {"agree": 5, "disagree": 0, "too_close_to_tell": 2}, "on_each_pair's_order": {"agree": 19, "disagree": 0, "too_close_to_tell": 2}}, "PBEsol against r²SCAN": {"on_each_member's_sign": {"agree": 6, "disagree": 0, "too_close_to_tell": 1}, "on_each_pair's_order": {"agree": 19, "disagree": 0, "too_close_to_tell": 2}, "mean_difference": -0.08, "mean_absolute_difference_as_percent_of_the_mean_size": 7.5, "mean_absolute_difference_in_changes_between_members_as_percent_of_their_mean_size": 8.4}, "RPBE against r²SCAN": {"on_each_member's_sign": {"agree": 6, "disagree": 0, "too_close_to_tell": 1}, "on_each_pair's_order": {"agree": 20, "disagree": 0, "too_close_to_tell": 1}, "mean_difference": -0.134, "mean_absolute_difference_as_percent_of_the_mean_size": 11.3, "mean_absolute_difference_in_changes_between_members_as_percent_of_their_mean_size": 10.8}, "optB86b-vdW against r²SCAN": {"on_each_member's_sign": {"agree": 5, "disagree": 0, "too_close_to_tell": 2}, "on_each_pair's_order": {"agree": 19, "disagree": 0, "too_close_to_tell": 2}, "mean_difference": -0.0914, "mean_absolute_difference_as_percent_of_the_mean_size": 7.7, "mean_absolute_difference_in_changes_between_members_as_percent_of_their_mean_size": 6.8}}}]}